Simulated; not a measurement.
{"formula": "Zr2CN", "space_group": "C2/c", "property": "relaxed structure and formation energy", "method": {"name": "r²SCAN", "program": "dft", "known_error": "On compounds other than oxides and halides in our tests, it missed measured formation enthalpies by 0.06 eV per atom and volumes by 1.6% on average. Its competing phases and elements may have used any of our builds. Put on one zero, their energies agreed within 0.13 meV per atom in nine of ten, but about one magnetic run in fifty ended in another state."}, "notes": ["A learned potential took the relaxation's first steps, and DFT finished it. No distortion of lower symmetry was looked for, except any that an order of spins or orbitals brings, so the crystal may be unstable against one.", "The hull is built from a list of measured and predicted phases of these elements, in the same method. Most of those were relaxed by a learned potential and then loosely by DFT, which in a few left the potential's cell as it was.", "In our tests the cohesive energies of 22 transition metals missed by 0.4 eV per atom on average, and a compound carries its elements' errors in proportion.", "The states at the Fermi level are averaged over about 0.1 eV.", "A label such as Zr1 counts that element's sites, in the structure's order.", "The formation energy is relative to ω-Zr (lower in r²SCAN than its usual form), graphite and N₂ molecules."], "structure": {"cell": {"a": 6.572, "b": 13.143, "c": 5.699, "beta": 125.2}, "sites": [["Zr", "8f", 0.2475, 0.0625, 0.2466], ["Zr", "8f", 0.2482, 0.1875, 0.7464], ["C", "4e", 0, 0.1873, 0.25], ["C", "4e", 0, 0.9378, 0.25], ["N", "4e", 0, 0.4368, 0.25], ["N", "4e", 0, 0.6882, 0.25]], "relaxed_in": "r²SCAN", "before_relaxation": {"source": "a calculated one from the Alexandria database", "space_group": "C2/c", "cell": {"a": 6.601, "b": 13.222, "c": 5.723, "beta": 125.16}, "sites": [["Zr", "8f", 0.247, 0.0625, 0.2462], ["Zr", "8f", 0.2478, 0.1875, 0.7456], ["C", "4e", 0, 0.1872, 0.25], ["C", "4e", 0, 0.9378, 0.25], ["N", "4e", 0, 0.4368, 0.25], ["N", "4e", 0, 0.6882, 0.25]]}}, "values": {"formation_energy_eV_per_atom": -1.529, "energy_above_hull_meV_per_atom": 0, "cohesive_energy_eV_per_atom": 7.48, "band_gap_eV": 0.0, "states_at_fermi_level_per_eV_per_atom": 0.22, "unenhanced_sommerfeld_coefficient_mJ_per_K2_per_mol_of_atoms": 0.51, "density_g_per_cm3": 6.88, "volume_Å3_per_atom": 12.57, "magnetic_order": "none", "dimensions_of_bonding": 3, "is_polar": false, "nearest_neighbours_Å": {"Zr–C": 2.31, "Zr–N": 2.32}, "neighbours": {"Zr1": "3 C (1 at 2.31 and 2 at 2.32 Å), 3 N (2 at 2.33 and 1 at 2.34 Å) and 12 Zr at 3.26 to 3.32 Å [ZrC₃N₃ octahedron]", "Zr2": "3 C (1 at 2.31 and 2 at 2.33 Å), 3 N (2 at 2.32 and 1 at 2.35 Å) and 12 Zr at 3.26 to 3.32 Å [ZrC₃N₃ octahedron]", "C1": "6 Zr (2 at 2.31, 2 at 2.32 and 2 at 2.33 Å)", "C2": "6 Zr (2 at 2.31, 2 at 2.32 and 2 at 2.33 Å)", "N1": "6 Zr (2 at 2.32, 2 at 2.33 and 2 at 2.34 Å)", "N2": "6 Zr (2 at 2.32, 2 at 2.33 and 2 at 2.35 Å)"}, "lowest_mixture_of_other_formulas": [{"formula": "Zr3CN2", "space_group": "Immm", "share_of_atoms": 0.5, "formation_energy_eV_per_atom": -1.675, "structure_is_from": "Alexandria"}, {"formula": "Zr3C2N", "space_group": "C2/c", "share_of_atoms": 0.5, "formation_energy_eV_per_atom": -1.371, "structure_is_from": "OQMD"}], "energy_above_that_mixture_meV_per_atom": -6}, "notes_on_the_results": {"notes": ["Through its 3 C and 3 N, each Zr shares edges with 12 Zr, and corners with 6 Zr (Zr–C/N–Zr 179 to 180°).", "Another structure of this formula, one from our own calculations in space group I4_1/amd, lies 4 meV per atom below the crystal, which counts as a tie, and has nearly the same volume.", "No lower state came from starting with parallel spins.", "Its electrons could fill whole bands, but these overlap the next by at least 1.52 eV."]}, "run_times": {"relaxation_and_ground_state": ["The learned potential PET-MAD, first guess at the structure, which DFT may not use (16 atoms): 11 s on 4 vCPUs (AMD EPYC).", "r²SCAN single point, 2 runs (16 atoms): 15 s (160 k-points, light settings) and 19 s (48 k-points, spin-polarised) on 4 vCPUs (AMD EPYC).", "r²SCAN single point, 3 runs (16 atoms): from 9 s (160 k-points, spin-polarised, light settings) to 14 s (432 k-points) on 16 vCPUs (AMD EPYC), summing to 34 s.", "r²SCAN relaxation, 2 runs (16 atoms, 4 steps): 13 s (180 k-points) and 18 s (432 k-points) on 16 vCPUs (AMD EPYC).", "r²SCAN single point with band energies (16 atoms, 245 k-points, bands at 294 k-points): 21 s on 16 vCPUs (AMD EPYC).", "Together these used 26 vCPU-minutes."]}}